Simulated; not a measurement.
{"formula": "CuCrZrS4", "space_group": "Cm", "property": "magnetic ground state among collinear orders", "method": {"name": "r²SCAN", "program": "dft", "known_error": "On insulators without a U in our tests, it told rightly whether a magnet has a net moment or is an antiferromagnet in 124 of 135, missed measured ordered moments by 0.4 μB on average, and gave an order to 9 of 22 that really have none. Its competing phases and elements may have used any of our builds. Put on one zero, their energies agreed within 0.13 meV per atom in nine of ten, but about one magnetic run in fifty ended in another state."}, "notes": ["The moments are spins alone, and a site's is that within a sphere whose radius is about 0.4 of its atom's shortest bond.", "A label such as S3 counts that element's sites, in the structure's order."], "caution": "Some of these results are doubtful; see the notes after them.", "structure": {"cell": {"a": 16.245, "b": 3.599, "c": 6.189, "beta": 130.21}, "sites": [["Cu", "2a", 0, 0, 0], ["Cr", "2a", 0.2179, 0, 0.3703], ["Zr", "2a", 0.712, 0, 0.8662], ["S", "2a", 0.0973, 0, 0.4848], ["S", "2a", 0.3265, 0, 0.2308], ["S", "2a", 0.5959, 0, 0.0099], ["S", "2a", 0.8229, 0, 0.698]], "relaxed_in": "r²SCAN", "starting_structure": "a calculated one from the Materials Project"}, "values": {"magnetic_order": "antiferromagnetic", "kind_of_order_is_decided_in_this_method": true, "net_moment_μB_per_formula_unit": 0.0, "site_moments_μB": {"Cr": [2.74, -2.74], "S3": [0.03, -0.03], "S4": [0.05, -0.05]}, "list_of_orders": [{"order": "the ground state's order (spins opposed in none of the Cr–Cr pairs at 3.60 Å, all at 6.19 Å and none at 6.53 Å)", "energy_meV_per_magnetic_atom": -6.0}, {"order": "spins opposed in none of the Cr–Cr pairs at 3.60 Å, all at 6.19 Å and half at 6.53 Å", "energy_meV_per_magnetic_atom": -5.7}, {"order": "spins opposed in none of the Cr–Cr pairs at 3.60 Å, all at 6.19 Å and all at 6.53 Å", "energy_meV_per_magnetic_atom": -5.5}, {"order": "parallel spins", "energy_meV_per_magnetic_atom": 0}, {"order": "spins opposed in all of the Cr–Cr pairs at 3.60 Å, none at 6.19 Å and half at 6.53 Å", "energy_meV_per_magnetic_atom": 15.6}]}, "ground_state": {"method": "r²SCAN", "program": "dft", "energy_above_hull_meV_per_atom": 52}, "notes_on_the_results": {"notes": ["By their coarse meshes of k-points, the list's energies can be several meV off.", "The crystal's relaxation moved far from the starting structure.", "The crystal lies 52 meV per atom above another structure of this formula, one from the Materials Project in space group Imma.", "Spins are parallel out to 3.60 Å, and opposed in all of the Cr–Cr pairs at 6.19 Å and in none at 6.53 Å.", "This is the lowest state found from 13 collinear starts. The list's distances and energies, per Cr, are from rougher runs with fewer k-points, on the structure relaxed from parallel spins. With the full k-points, and relaxed only where that promised a gain, this state lies 5.9 meV per Cr below parallel spins. Relaxing this order promised next to no gain, so its structure is the one to which the parallel start relaxed. The list leaves out further states, from +0.4 up.", "Without a U, the gap in r²SCAN of a compound with moments on an open d shell can be several times too narrow."]}}